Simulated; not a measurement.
{"material": "amorphous Hf₀.₆Sc₀.₄O₁.₈ on monolayer MoTe₂", "family": "amorphous insulators on monolayer channels", "design": {"channel": "MoTe2", "host": "Hf", "guest": "Sc", "share": 0.4, "nitrogen": 0}, "what": "one periodic stack of amorphous Hf₀.₆Sc₀.₄O₁.₈ and monolayer MoTe₂, with two interfaces", "formula": "Hf30Mo12Sc20H8O94Te24", "method": "A stack is periodic, with one perfect trigonal prismatic sheet of 12 formula units between the two faces of a film of the insulator. The film was melted and quenched alone by the learned potential PET-MAD, with every mass set to 25 u, and four hydrogens on each face, which extra anions balance (two H₂O in an oxide). Restraints kept it within 21 Å, the anions apart, and each hydrogen on an anion near its face. That potential, with D3's dispersion, laid the sheet on the film and set the stack's height. Then r²SCAN+rVV10 relaxed its atoms for up to about eight steps at Γ, and r²SCAN at one other k-point lined up the sheet and the film's middle by the potentials at their atoms. The insulator's edges are medians over 6 cells of the glass alone, which PET-MAD quenched and r²SCAN relaxed. They are from PBE0 with 1/ε∞ of exact exchange, in one snapshot of PET-MAD's zero-point and 300 K vibrations. The sheet is cut from the 2H crystal, as r²SCAN+rVV10 relaxes that. Its edges are the free sheet's in HSE06, each moved as spin–orbit coupling moves r²SCAN's. The code is our DFT code, but for the crystal, the spin–orbit shifts and the glass's ε∞, which are VASP's.", "check_against_measurements": {"summary": "This method failed its check, against 20 barriers for holes by photoemission on MoS₂ and WS₂ of one or more layers. A change of insulator was 1.31 eV off (root mean square), where 0.5 was allowed and predicting no change gives 1.28. The values were 1.0 eV off, and the worst, one each of TiO₂ and ZnO, 2.5 eV. Three changes of channel on silica were 0.95 eV off, against 0.57. Six conduction edges by internal photoemission were from 0.4 eV too low to 1.4 eV too high. These figures are from before hydrogen was tethered to the anions in the melt. The channel's gap, which the barrier for electrons subtracts, is unchecked, as are the density, the permittivity and the bonds.", "properties": {}}, "caveats": ["The barriers rest on the dipoles of the film's faces, which the potential and the assumed amount of hydrogen set, and the standard errors leave that out. The potential feels no long-range field, and nothing keeps a film unpolarised. So a stack's barriers are for the film's middle, between faces whose own can differ by 2 eV. An insulator that is grown on a sheet may meet it quite differently, and its screening of the sheet's gap isn't included.", "A stack has a gap if r²SCAN gives it over 0.3 eV at its one k-point. The others are averaged in, and the mean is unsound if they are the majority.", "By our own rule, a cell is partly crystallised if its cations' strongest Bragg peak is over half a perfect crystal's. Glassy ones have 0.15 to 0.4 of it, and some lie between.", "The hybrid's gaps of these glasses can miss those of real films by about 2 eV either way. Silica's is 9.9 eV against a measured 8.9 (Afanas'ev and Stesmans, 2000).", "The quick quench leaves defects in some films, such as molecules of water, or silicon with under four anions."], "this_stack": {"electron_barrier_ev": 2.588, "hole_barrier_ev": 2.113, "r2scan_gap_at_one_k_point_ev": 1.52}, "mean_of_all_stacks": {"electron_barrier_ev": 2.076, "hole_barrier_ev": 2.625, "percent_with_a_gap": 100.0}, "partly_crystallised": false, "strongest_bragg_peak_of_the_cations": 0.324, "closest_pair_across_without_hydrogen": {"atoms": "Te–Hf", "angstrom": 3.15}, "hydrogens_on_no_anion": 0, "oxygens_with_two_or_more_hydrogens": 1, "quench_ps": 14.4, "structure_from_learned_potential": {"lattice_angstrom": [[12.271, 0.0, 0.0], [-6.135, 10.627, 0.0], [0.0, 0.0, 24.152]], "sites_fractional": [["Mo", 0.1555, 0.6701, 0.084], ["Te", 0.8213, 0.3373, 0.0089], ["Te", 0.8226, 0.3373, 0.1578], ["Mo", 0.3228, 0.0036, 0.0848], ["Te", 0.9891, 0.6703, 0.0094], ["Te", 0.9891, 0.67, 0.1586], ["Mo", 0.1558, 0.1721, 0.0839], ["Te", 0.8223, 0.8365, 0.0091], ["Te", 0.8209, 0.837, 0.158], ["Mo", 0.3201, 0.503, 0.0825], ["Te", 0.9894, 0.1708, 0.0086], ["Te", 0.9882, 0.171, 0.1574], ["Mo", 0.489, 0.8381, 0.0835], ["Te", 0.1545, 0.504, 0.0081], ["Te", 0.1546, 0.5028, 0.1579], ["Mo", 0.4889, 0.338, 0.0844], ["Te", 0.1549, 0.0039, 0.0111], ["Te", 0.1551, 0.004, 0.1582], ["Mo", 0.6551, 0.6707, 0.0832], ["Te", 0.3227, 0.3366, 0.0091], ["Te", 0.3218, 0.3385, 0.1582], ["Mo", 0.8227, 0.0041, 0.0832], ["Te", 0.4885, 0.6707, 0.0087], ["Te", 0.4856, 0.6696, 0.156], ["Mo", 0.6555, 0.171, 0.0838], ["Te", 0.3226, 0.8367, 0.0102], ["Te", 0.3224, 0.8365, 0.1588], ["Mo", 0.8226, 0.5043, 0.0839], ["Te", 0.488, 0.1711, 0.0102], ["Te", 0.4896, 0.1711, 0.1586], ["Mo", 0.9875, 0.8357, 0.0843], ["Te", 0.6552, 0.5033, 0.0096], ["Te", 0.6561, 0.5051, 0.1584], ["Mo", 0.9887, 0.3377, 0.083], ["Te", 0.656, 0.0044, 0.0091], ["Te", 0.6562, 0.0041, 0.1577], ["Hf", 0.0903, 0.2667, 0.7047], ["O", 0.3386, 0.0834, 0.8205], ["Sc", 0.8409, 0.5386, 0.3627], ["Hf", 0.3995, 0.9251, 0.3727], ["O", 0.3966, 0.086, 0.3417], ["Hf", 0.5202, 0.094, 0.8083], ["O", 0.9407, 0.7326, 0.3358], ["O", 0.7616, 0.0496, 0.6699], ["Hf", 0.2799, 0.97, 0.5195], ["Hf", 0.0858, 0.4303, 0.5932], ["O", 0.019, 0.0496, 0.5587], ["O", 0.7775, 0.867, 0.6155], ["O", 0.2274, 0.8203, 0.3303], ["O", 0.0679, 0.5816, 0.6229], ["O", 0.3796, 0.7513, 0.4087], ["O", 0.6313, 0.17, 0.6221], ["Hf", 0.5879, 0.0748, 0.5556], ["O", 0.4263, 0.3568, 0.8207], ["O", 0.6405, 0.7058, 0.6825], ["Hf", 0.1997, 0.1862, 0.5629], ["O", 0.5853, 0.8786, 0.7406], ["O", 0.5602, 0.5931, 0.8231], ["O", 0.8119, 0.3836, 0.4139], ["Hf", 0.5574, 0.2407, 0.6864], ["O", 0.6255, 0.7777, 0.3846], ["O", 0.9641, 0.327, 0.4653], ["O", 0.0887, 0.8453, 0.5146], ["O", 0.4303, 0.6018, 0.7407], ["O", 0.2817, 0.5866, 0.583], ["Hf", 0.0996, 0.8271, 0.3823], ["O", 0.1561, 0.0363, 0.7547], ["O", 0.5705, 0.5584, 0.4495], ["O", 0.1582, 0.4411, 0.6732], ["O", 0.4053, 0.9511, 0.5694], ["O", 0.9911, 0.9269, 0.6595], ["Sc", 0.3317, 0.5895, 0.6735], ["Hf", 0.4879, 0.6625, 0.441], ["Hf", 0.3351, 0.2088, 0.7686], ["O", 0.262, 0.0662, 0.5904], ["O", 0.7128, 0.1603, 0.7998], ["O", 0.1446, 0.4923, 0.389], ["Hf", 0.3738, 0.4951, 0.5473], ["O", 0.7733, 0.6178, 0.6246], ["Sc", 0.7745, 0.0563, 0.7534], ["O", 0.6885, 0.4028, 0.4987], ["O", 0.3587, 0.1557, 0.6931], ["Sc", 0.7067, 0.872, 0.537], ["Sc", 0.1509, 0.6211, 0.3313], ["O", 0.2136, 0.0865, 0.4898], ["Sc", 0.5198, 0.3215, 0.5361], ["Hf", 0.4064, 0.8637, 0.7281], ["O", 0.0883, 0.67, 0.4107], ["O", 0.2626, 0.5374, 0.8386], ["O", 0.9759, 0.7353, 0.7125], ["O", 0.2387, 0.885, 0.7199], ["O", 0.0353, 0.1129, 0.8507], ["O", 0.5754, 0.5237, 0.5529], ["O", 0.3591, 0.3209, 0.338], ["O", 0.111, 0.7116, 0.8213], ["O", 0.2473, 0.7631, 0.5167], ["O", 0.6728, 0.478, 0.3343], ["Sc", 0.6187, 0.2305, 0.4387], ["Hf", 0.0265, 0.0969, 0.3796], ["O", 0.4264, 0.7805, 0.6537], ["Hf", 0.47, 0.7064, 0.318], ["Hf", 0.1337, 0.569, 0.8021], ["O", 0.1529, 0.0325, 0.3472], ["O", 0.5045, 0.7059, 0.5233], ["Hf", 0.2006, 0.9028, 0.8032], ["O", 0.8209, 0.1574, 0.3916], ["Hf", 0.8662, 0.4117, 0.5056], ["O", 0.3823, 0.8994, 0.8059], ["O", 0.2463, 0.6711, 0.7308], ["Sc", 0.1028, 0.6889, 0.689], ["O", 0.5606, 0.4212, 0.7122], ["O", 0.5983, 0.693, 0.2743], ["Hf", 0.9538, 0.348, 0.3805], ["O", 0.3624, 0.3254, 0.5293], ["Hf", 0.6868, 0.9729, 0.381], ["Hf", 0.5851, 0.5144, 0.6405], ["O", 0.4221, 0.5512, 0.3672], ["Sc", 0.3094, 0.1509, 0.4099], ["O", 0.1828, 0.3501, 0.5586], ["O", 0.0565, 0.2644, 0.3492], ["O", 0.0111, 0.8492, 0.8198], ["Hf", 0.7358, 0.6011, 0.5012], ["O", 0.4856, 0.1422, 0.5085], ["O", 0.7638, 0.6677, 0.757], ["Sc", 0.8225, 0.7841, 0.3751], ["O", 0.7237, 0.204, 0.4996], ["O", 0.9873, 0.5366, 0.745], ["Sc", 0.5321, 0.446, 0.3792], ["O", 0.8891, 0.355, 0.5803], ["O", 0.0673, 0.5297, 0.5182], ["O", 0.8183, 0.0678, 0.5571], ["Sc", 0.9187, 0.6551, 0.7864], ["O", 0.5489, 0.3353, 0.6165], ["O", 0.54, 0.2539, 0.7747], ["O", 0.9904, 0.4112, 0.8304], ["Sc", 0.6151, 0.4624, 0.7914], ["O", 0.4907, 0.2869, 0.4227], ["Hf", 0.0731, 0.6912, 0.5575], ["O", 0.2988, 0.6365, 0.2908], ["O", 0.9651, 0.4813, 0.3249], ["Hf", 0.8469, 0.3576, 0.7783], ["Sc", 0.395, 0.7784, 0.5693], ["O", 0.8067, 0.7922, 0.5068], ["Hf", 0.1822, 0.9898, 0.6658], ["O", 0.5666, 0.0529, 0.4066], ["Hf", 0.9821, 0.9873, 0.7926], ["O", 0.5168, 0.0767, 0.8916], ["O", 0.7464, 0.3235, 0.7028], ["O", 0.2006, 0.23, 0.4157], ["O", 0.3113, 0.5214, 0.4667], ["O", 0.2466, 0.9093, 0.895], ["Hf", 0.853, 0.1411, 0.4819], ["O", 0.7808, 0.4733, 0.8099], ["O", 0.8945, 0.5915, 0.5265], ["O", 0.1455, 0.1694, 0.6483], ["O", 0.417, 0.5051, 0.63], ["O", 0.8018, 0.6348, 0.4228], ["Hf", 0.3722, 0.4862, 0.8033], ["O", 0.9598, 0.0818, 0.7255], ["O", 0.1399, 0.8201, 0.622], ["Sc", 0.2417, 0.3925, 0.3841], ["Hf", 0.8343, 0.7537, 0.6764], ["O", 0.6982, 0.9593, 0.4637], ["Sc", 0.6255, 0.8639, 0.6574], ["O", 0.9894, 0.9, 0.4133], ["O", 0.5319, 0.8972, 0.3253], ["O", 0.846, 0.9639, 0.3523], ["O", 0.9683, 0.0806, 0.4565], ["O", 0.7928, 0.9081, 0.7875], ["Sc", 0.6307, 0.73, 0.7674], ["O", 0.9201, 0.2637, 0.7312], ["Hf", 0.9265, 0.0474, 0.6287], ["O", 0.5852, 0.9109, 0.5784], ["Sc", 0.9966, 0.9356, 0.4956], ["O", 0.2832, 0.9516, 0.4294], ["O", 0.9839, 0.2412, 0.6304], ["O", 0.5072, 0.0531, 0.7201], ["Sc", 0.2018, 0.6179, 0.4576], ["Sc", 0.8167, 0.2419, 0.6517], ["O", 0.239, 0.3165, 0.7576], ["H", 0.2066, 0.0612, 0.315], ["H", 0.4632, 0.1499, 0.3198], ["H", 0.6056, 0.6308, 0.2531], ["H", 0.3684, 0.3255, 0.2983], ["H", 0.046, 0.1952, 0.856], ["H", 0.339, 0.9632, 0.8978], ["H", 0.5772, 0.0628, 0.9109], ["H", 0.2129, 0.9509, 0.9176]]}, "structure_after_r2scan": {"lattice_angstrom": [[12.271, 0.0, 0.0], [-6.135, 10.627, 0.0], [0.0, 0.0, 24.152]], "sites_fractional": [["Mo", 0.156, 0.685, 0.1054], ["Te", 0.8209, 0.3505, 0.0295], ["Te", 0.821, 0.3501, 0.1801], ["Mo", 0.3225, 0.017, 0.1054], ["Te", 0.9894, 0.6842, 0.0304], ["Te", 0.9888, 0.684, 0.1799], ["Mo", 0.1549, 0.185, 0.1052], ["Te", 0.8215, 0.8501, 0.0301], ["Te", 0.8228, 0.8519, 0.1799], ["Mo", 0.319, 0.5162, 0.1059], ["Te", 0.9881, 0.1836, 0.0302], ["Te", 0.9871, 0.1834, 0.1796], ["Mo", 0.4868, 0.8515, 0.1056], ["Te", 0.1539, 0.517, 0.0306], ["Te", 0.1504, 0.5151, 0.1797], ["Mo", 0.4862, 0.3502, 0.1051], ["Te", 0.1552, 0.0172, 0.0313], ["Te", 0.1548, 0.0172, 0.1794], ["Mo", 0.6559, 0.6859, 0.1053], ["Te", 0.3206, 0.3515, 0.0305], ["Te", 0.3206, 0.3504, 0.1802], ["Mo", 0.8222, 0.0167, 0.1047], ["Te", 0.4867, 0.6837, 0.0314], ["Te", 0.4871, 0.685, 0.1788], ["Mo", 0.6552, 0.1863, 0.1049], ["Te", 0.3222, 0.8507, 0.0306], ["Te", 0.3217, 0.8516, 0.1807], ["Mo", 0.8236, 0.5166, 0.1048], ["Te", 0.4873, 0.1846, 0.0305], ["Te", 0.4883, 0.1848, 0.1799], ["Mo", 0.9872, 0.8496, 0.1051], ["Te", 0.6551, 0.5176, 0.031], ["Te", 0.6559, 0.5166, 0.1781], ["Mo", 0.9855, 0.3492, 0.1047], ["Te", 0.6542, 0.0176, 0.031], ["Te", 0.6561, 0.0191, 0.1793], ["Hf", 0.0917, 0.264, 0.6986], ["O", 0.3412, 0.0806, 0.8138], ["Sc", 0.8354, 0.5275, 0.3535], ["Hf", 0.3948, 0.9188, 0.367], ["O", 0.3918, 0.0814, 0.3352], ["Hf", 0.522, 0.0921, 0.8046], ["O", 0.9352, 0.7233, 0.3291], ["O", 0.7631, 0.046, 0.6643], ["Hf", 0.2776, 0.9655, 0.5139], ["Hf", 0.0868, 0.4282, 0.5873], ["O", 0.0174, 0.0458, 0.5519], ["O", 0.7775, 0.8631, 0.6093], ["O", 0.2237, 0.8162, 0.3241], ["O", 0.0686, 0.5795, 0.6173], ["O", 0.3725, 0.7521, 0.4086], ["O", 0.6314, 0.1637, 0.6164], ["Hf", 0.5901, 0.0715, 0.5491], ["O", 0.4267, 0.3513, 0.8161], ["O", 0.6435, 0.7035, 0.678], ["Hf", 0.1991, 0.1819, 0.5569], ["O", 0.5873, 0.8757, 0.7357], ["O", 0.5605, 0.5885, 0.8181], ["O", 0.8164, 0.3845, 0.4092], ["Hf", 0.5585, 0.2348, 0.6809], ["O", 0.6191, 0.7778, 0.3813], ["O", 0.9667, 0.3247, 0.4598], ["O", 0.0858, 0.8435, 0.5102], ["O", 0.4316, 0.5985, 0.7352], ["O", 0.282, 0.5833, 0.5774], ["Hf", 0.0943, 0.8224, 0.3755], ["O", 0.1585, 0.0337, 0.7489], ["O", 0.5514, 0.5466, 0.4489], ["O", 0.1588, 0.4385, 0.6674], ["O", 0.4071, 0.9488, 0.5623], ["O", 0.9916, 0.9242, 0.6541], ["Sc", 0.3329, 0.5861, 0.6677], ["Hf", 0.4803, 0.6599, 0.4354], ["Hf", 0.3388, 0.2074, 0.762], ["O", 0.2603, 0.0611, 0.5845], ["O", 0.7148, 0.1576, 0.7948], ["O", 0.1449, 0.4903, 0.3835], ["Hf", 0.3767, 0.4924, 0.5412], ["O", 0.7781, 0.6104, 0.6252], ["Sc", 0.7774, 0.0542, 0.7479], ["O", 0.6875, 0.3997, 0.4911], ["O", 0.3608, 0.1501, 0.6867], ["Sc", 0.7055, 0.8681, 0.5311], ["Sc", 0.1527, 0.6182, 0.3258], ["O", 0.2142, 0.0843, 0.4834], ["Sc", 0.522, 0.3168, 0.5314], ["Hf", 0.4078, 0.8605, 0.7243], ["O", 0.0849, 0.6663, 0.4048], ["O", 0.2639, 0.5334, 0.8318], ["O", 0.9817, 0.7393, 0.7102], ["O", 0.2418, 0.8819, 0.7155], ["O", 0.0375, 0.1073, 0.8448], ["O", 0.5833, 0.5232, 0.549], ["O", 0.3649, 0.3204, 0.3369], ["O", 0.1145, 0.7092, 0.8174], ["O", 0.2423, 0.76, 0.5128], ["O", 0.6647, 0.4383, 0.3269], ["Sc", 0.6195, 0.2301, 0.4321], ["Hf", 0.0239, 0.0924, 0.3727], ["O", 0.4268, 0.7781, 0.649], ["Hf", 0.4831, 0.7032, 0.3088], ["Hf", 0.1347, 0.5658, 0.7967], ["O", 0.1495, 0.027, 0.3415], ["O", 0.503, 0.7035, 0.5178], ["Hf", 0.2024, 0.9003, 0.7989], ["O", 0.8202, 0.1563, 0.3859], ["Hf", 0.8659, 0.41, 0.4994], ["O", 0.386, 0.8969, 0.8024], ["O", 0.2469, 0.6672, 0.7257], ["Sc", 0.1031, 0.6855, 0.6842], ["O", 0.5539, 0.4155, 0.7081], ["O", 0.6408, 0.6846, 0.2905], ["Hf", 0.9557, 0.3455, 0.375], ["O", 0.3655, 0.3225, 0.5264], ["Hf", 0.6834, 0.9727, 0.3761], ["Hf", 0.588, 0.5109, 0.6363], ["O", 0.4224, 0.5518, 0.3609], ["Sc", 0.31, 0.1499, 0.4041], ["O", 0.1847, 0.3476, 0.5534], ["O", 0.0565, 0.2614, 0.3436], ["O", 0.014, 0.8478, 0.8157], ["Hf", 0.7279, 0.5949, 0.4912], ["O", 0.4885, 0.1403, 0.5027], ["O", 0.7643, 0.6619, 0.7531], ["Sc", 0.8113, 0.7773, 0.3609], ["O", 0.7249, 0.2031, 0.4931], ["O", 0.988, 0.5348, 0.7401], ["Sc", 0.5432, 0.4479, 0.3749], ["O", 0.8888, 0.3519, 0.5744], ["O", 0.0645, 0.5275, 0.5129], ["O", 0.8169, 0.0654, 0.5515], ["Sc", 0.9205, 0.6528, 0.783], ["O", 0.5538, 0.3332, 0.6119], ["O", 0.5419, 0.2505, 0.769], ["O", 0.9919, 0.407, 0.8247], ["Sc", 0.6164, 0.4586, 0.7869], ["O", 0.4901, 0.2853, 0.4191], ["Hf", 0.0684, 0.6877, 0.5522], ["O", 0.3073, 0.6372, 0.2893], ["O", 0.9663, 0.4773, 0.3188], ["Hf", 0.8478, 0.354, 0.7732], ["Sc", 0.3942, 0.7754, 0.5643], ["O", 0.8029, 0.7854, 0.4994], ["Hf", 0.1825, 0.986, 0.6607], ["O", 0.564, 0.0514, 0.3991], ["Hf", 0.9845, 0.984, 0.7863], ["O", 0.5184, 0.0871, 0.8881], ["O", 0.7474, 0.3199, 0.6974], ["O", 0.1966, 0.2251, 0.41], ["O", 0.3056, 0.5175, 0.4614], ["O", 0.2443, 0.9169, 0.8934], ["Hf", 0.8531, 0.1392, 0.4761], ["O", 0.7825, 0.4691, 0.8053], ["O", 0.8918, 0.5912, 0.5169], ["O", 0.146, 0.1658, 0.6421], ["O", 0.4216, 0.5061, 0.6237], ["O", 0.7643, 0.6155, 0.4074], ["Hf", 0.3738, 0.4817, 0.7976], ["O", 0.9621, 0.0802, 0.7199], ["O", 0.1382, 0.8166, 0.6175], ["Sc", 0.2432, 0.3912, 0.38], ["Hf", 0.8363, 0.7509, 0.6734], ["O", 0.6955, 0.9602, 0.459], ["Sc", 0.6263, 0.861, 0.6523], ["O", 0.9795, 0.8888, 0.4059], ["O", 0.5281, 0.888, 0.32], ["O", 0.8416, 0.9613, 0.3453], ["O", 0.9646, 0.0745, 0.4494], ["O", 0.7961, 0.9037, 0.7803], ["Sc", 0.6312, 0.7261, 0.7625], ["O", 0.9212, 0.261, 0.7253], ["Hf", 0.9268, 0.0438, 0.6226], ["O", 0.5853, 0.9071, 0.5735], ["Sc", 0.992, 0.9301, 0.4882], ["O", 0.2794, 0.9461, 0.4236], ["O", 0.9849, 0.238, 0.6246], ["O", 0.5096, 0.0492, 0.7157], ["Sc", 0.199, 0.6162, 0.4523], ["Sc", 0.8178, 0.239, 0.6459], ["O", 0.243, 0.3151, 0.75], ["H", 0.2051, 0.0536, 0.3096], ["H", 0.4643, 0.1506, 0.318], ["H", 0.6483, 0.6315, 0.2629], ["H", 0.3706, 0.3188, 0.2971], ["H", 0.0397, 0.1835, 0.8561], ["H", 0.3361, 0.9742, 0.8966], ["H", 0.5784, 0.0838, 0.9124], ["H", 0.207, 0.9577, 0.9138]]}, "definitions": "The barrier for holes is the channel's valence edge less the insulator's, and that for electrons is the insulator's conduction edge less the channel's. By our own rule, the glass's valence edge passes over one filled level for every 20 anions, which in oxides usually puts it 0.2 to 0.7 eV under the highest, and with nitrogen can put it further. Its conduction edge passes over up to as many empty levels that are spread over fewer than ten atoms.", "run_times": ["r²SCAN and HSE06 on the channel in our DFT code, 2 runs (3 to 12 atoms): 17 to 235 s each on 16 vCPUs (AMD EPYC, Intel Xeon).", "melt, quench and vibrations of the glass with PET-MAD, 6 runs (98 atoms): 1,134 to 1,281 s each on 4 vCPUs (Intel Xeon).", "r²SCAN relaxation of the glass in our DFT code, 6 runs (98 atoms): 154 to 332 s each on 16 vCPUs (AMD EPYC, Intel Xeon).", "levels of the glass in our DFT code, once with HSE06 and twice with dielectric-dependent PBE0, 6 runs (98 atoms): 350 to 711 s each on 16 vCPUs (AMD EPYC, Intel Xeon).", "melt and quench of the film with PET-MAD, 16 runs (152 atoms): 2,460 to 2,853 s each on 4 vCPUs (AMD EPYC).", "relaxation of the sheet on the film with PET-MAD and D3, 16 runs (188 atoms): 469 to 1,089 s each on 4 vCPUs (AMD EPYC).", "r²SCAN+rVV10 relaxation of the stack in our DFT code, 16 runs (188 atoms): 131 to 362 s each on 16 vCPUs (AMD EPYC, Intel Xeon)."]}